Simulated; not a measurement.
{"subject": "A step of wet etching: the Si–Sb bond of SiH₂(OH)–SbH₂, attacked in water by H₂O₂, as an oxidant, with 3 further water molecules", "context": "The cluster is a free molecule that stands for one site of antimony-doped silicon, with no lattice to hold it. The etchant is met in peroxide baths. Clusters and etchants are crossed systematically, so this needn't be a workable etch, and one step's rate isn't a film's etch rate.", "cluster_smiles": "O[SiH2:1][SbH2:2]", "etchant_smiles": "[OH:3][OH:4]", "numbered_atoms": "1 is the centre, 2 leaves it, and 3 or an atom like it attacks, and parts from 4. Protons on N, O, S and halogens are free to move, so the names are of the starting forms.", "total_charge": 0, "method": {"search": "A learned potential (OrbMol-v2), with a correction for the solvent that we fitted to DFT, searched at random for the complexes, intermediates and saddles, with protons passing directly or by way of the other molecules. It kept only paths on which the named etchant breaks the named bond, though a water may bind the centre too, and which leave the cluster's other bonds whole. So an attack by another of the molecules, on another bond or on a capping group may be faster. Most of that search ran on a quicker network that we taught to copy the potential, which then refined the lowest. All structures are closed shells, so no path by way of radicals, or of the solid's own electrons and holes, was searched.", "structures_and_vibrations": "B3LYP-D4 in PySCF, in a C-PCM continuum of water with SMD's radii (but at least 2 Å for metals), then converged the lowest candidates, followed each saddle downhill to both its ends by relaxations in short steps, and gave the vibrations, by differences of its forces. Its basis is def2-SVP on H to F, and def2-TZVP on heavier atoms without the main groups' f functions, with diffuse functions on N, chalcogens and halogens. Every structure, vibration and energy here is from DFT or beyond. ", "energies": "Final energies are single points by PySCF, in the def2-TZVPD basis with density fitting, in SMD's continuum of water at 25 °C, with SMD18's radii for Br and I and at least 2 Å for each metal. Elements past Kr have def2's scalar-relativistic core potentials, and there is no other relativity, no spin–orbit coupling and no counterpoise correction. The second continuum is C-PCM, with 1.2 times the van der Waals radii (1.32 Å for H, and at least 2.4 Å for metals) and no surface tensions. The values in a vacuum are on the same structures. There most ions with two or more negative charges don't bind their last electrons, which only the basis holds in. CCSD(T) is a composite estimate of its basis limit in a vacuum, with ωB97M-V's solvation energy added: Hartree–Fock in quadruple zeta, MP2's correlation extrapolated from triple and quadruple zeta (both by PySCF), and Psi4's DLPNO-CCSD(T) less its local MP2 in triple zeta, with its normal cut-offs, but for a tight one on pairs and looser ones on triples. The bases are jun-cc-pV(n+d)Z for H, B to F and Al to Cl, cc-pwCVnZ for the d block, and aug-cc-pwCVnZ less its highest diffuse shell for the heavier p block, with core potentials from Cu on. The d block's outer cores and the heavier p block's d shells are correlated, and other cores are frozen. On 14 small reactions of ours, the local approximation was 0.014 eV (0.6% of their mean size) from canonical CCSD(T) on average, and at most 0.04 eV (3%), and bound every complex a little too weakly.", "charges_and_bond_orders": "Charges, Wiberg's bond orders (both in intrinsic atomic orbitals) and frontier levels are ωB97M-V's in SMD. Atoms are numbered by their lines in that point's own structure, and angles are in degrees.", "free_energies": "A free energy adds to each method's energy the zero-point and thermal terms of a rigid rotor and harmonic oscillator, with Grimme's free-rotor entropy for soft modes, at 1 mol/L. Each state is the lowest arrangement that was found for it, with no symmetry number or entropy of conformers, so values are for one bond. Changes of conformer and of hydrogen bonds, the moves of protons away from an intermediate's centre or within the reactants' and products' complexes, and a metal's uptake of water are all taken to be fast.", "barriers_and_rates": "The barrier is the largest rise in free energy along the path, from the separate reactants, their complex, or any intermediate that is reached before that rise's top. B3LYP-D4, with estimated thermal terms, judges which minima off the path are so reached. But where such a minimum seemed deep enough to raise the barrier, and its way in lay within about 30 kJ/mol of that top, ωB97M-V at 25 °C settles it for all methods. Every method's barrier is along the path that is lowest by ωB97M-V, which needn't be its own lowest. Rates are Eyring's, with no tunnelling or recrossing. The continuum is that of pure water at 25 °C at every temperature, which is a rough stand-in for a hot or concentrated bath, and its own entropy is counted in the energy. Bringing molecules together costs a gas's entropy here, so a barrier from the separate reactants probably grows too fast with temperature, by roughly 15 kJ/mol in 100 K, and these rates give no reliable activation energy."}, "known_errors": "These calculations missed their check against measurements, in every method. On 31 measured rates of molecules in water, ωB97M-V's barriers are 13 kJ/mol (17%) off on average, which is over a hundredfold in rate. It orders 49 of 53 clearly different pairs of molecules' rates rightly, but its differences are about as far off as the measured ones are large. Against 19 etch rates of Si, Ge and their compounds, each taken as one site's barrier, it's 27 kJ/mol (30%) off, and orders only 16 of 21 clear pairs rightly, so it doesn't predict selectivities. Its 22 activation energies are 30 kJ/mol (51%) too low on average. No molecule tested an oxidation, fluoride's attack on Si, or any bond of Si or Ge but Si–O, and nothing tested HfO₂, ZrO₂, a low-k film or any III–V compound but AlN. In our oxidations by peroxides, ωB97M-V is on average 14 kJ/mol (about 12% of the barrier) above CCSD(T) at 100 highest saddles whose O–O is over 1.7 Å, by up to 49, but on average level with it at 292 shorter ones. So a barrier with a long O–O is probably too high, and its choice between two mechanisms with unlike O–O lengths is unreliable. The products' complex is the lowest oxidised form that was found, which may lie further steps beyond the last saddle. In our own tests, three new searches in place of the one, with an earlier and less thorough way of following them up, moved 102 barriers by 4 kJ/mol (6%) on average, 13 of them by over 10, and by at most 26. Converging and vibrating the structures again in a triple-zeta basis on every atom moved 21 smaller cases' barriers by 1.2 kJ/mol (1.4%) on average, and by at most 4. The forces leave out the grid's response. Adding it, on a finer grid, moved 34 structures' free energies by 0.3 kJ/mol on average (0.4% of a typical barrier), and by at most 3.", "separate_reactants": {"about": "The zero of every level is the cluster alone at 1 mol/L, and the etchant together with its waters at 1 mol/L, each in the continuum.", "cluster": {"centre": "Si2", "centre's_charge": 0.86, "centre's_neighbours": [{"atoms": "Si2–Sb3", "group": "SbH₂, which leaves", "length_ang": 2.596, "bond_order": 0.99, "charge": 0.19}, {"atoms": "Si2–O1", "group": "OH", "length_ang": 1.67, "bond_order": 0.74, "charge": -0.91, "hydrogen_bonds_accepted": 0, "angle_from_the_leaving_atom": 115}, {"atoms": "Si2–H5", "group": "H", "length_ang": 1.489, "bond_order": 0.9, "charge": -0.18, "angle_from_the_leaving_atom": 109}, {"atoms": "Si2–H6", "group": "H", "length_ang": 1.483, "bond_order": 0.92, "charge": -0.16, "angle_from_the_leaving_atom": 111}], "highest_filled_eV": -8.729, "lowest_empty_eV": 1.001}, "etchant_with_its_waters": {"molecules": "H₂O₂ + 3 H₂O", "highest_filled_eV": -10.452}}, "mechanism": "oxidation in several steps", "lowest_path_found": [{"point": "the reactants' complex", "molecules": "SbSiH₅O + H₂O₂ + 3 H₂O", "free_energy_at_25_C_kJ_per_mol": {"ωB97M-V": 24.3, "PBE0-D3(BJ)": 18.8, "r²SCAN-D4": 19.0, "LC-ωPBE-D3(BJ)": 24.7, "CCSD(T)": 26.8, "ωB97M-V in C-PCM": 28.9}, "energy_without_thermal_terms_by_ωB97M-V_kJ_per_mol": -33.8, "centre": "Si2", "centre's_charge": 0.85, "centre's_neighbours": [{"atoms": "Si2–Sb3", "group": "SbH₂, which leaves", "length_ang": 2.601, "bond_order": 0.98, "charge": 0.18}, {"atoms": "Si2–O1", "group": "OH", "length_ang": 1.669, "bond_order": 0.74, "charge": -0.9, "hydrogen_bonds_accepted": 1, "angle_from_the_leaving_atom": 109}, {"atoms": "Si2–H10", "group": "H", "length_ang": 1.488, "bond_order": 0.9, "charge": -0.18, "angle_from_the_leaving_atom": 112}, {"atoms": "Si2–H11", "group": "H", "length_ang": 1.483, "bond_order": 0.92, "charge": -0.16, "angle_from_the_leaving_atom": 111}]}, {"point": "saddle 1", "what": "Between the two ends of its descents, Si2–O4 forms and H14 moves from O4 to O8.", "unstable_mode_per_cm": "278i", "that_mode_mostly_changes": ["O4–H14", "O8–H14"], "free_energy_at_25_C_kJ_per_mol": {"ωB97M-V": 75.8, "PBE0-D3(BJ)": 70.1, "r²SCAN-D4": 58.3, "LC-ωPBE-D3(BJ)": 76.5, "CCSD(T)": 84.2, "ωB97M-V in C-PCM": 80.2}, "energy_without_thermal_terms_by_ωB97M-V_kJ_per_mol": 23.3, "note": "By ωB97M-V, with the thermal terms, it lies under a neighbouring minimum, and so is no barrier from that side.", "centre": "Si2", "centre's_charge": 0.91, "centre's_neighbours": [{"atoms": "Si2–Sb3", "group": "SbH₂, which leaves", "length_ang": 2.637, "bond_order": 0.89, "charge": 0.09}, {"atoms": "Si2–O1", "group": "OH", "length_ang": 1.705, "bond_order": 0.68, "charge": -0.89, "hydrogen_bonds_accepted": 1, "angle_from_the_leaving_atom": 122}, {"atoms": "Si2–O4", "group": "O(O)", "length_ang": 2.03, "bond_order": 0.32, "charge": -0.49, "hydrogen_bonds_accepted": 1, "angle_from_the_leaving_atom": 83}, {"atoms": "Si2–H10", "group": "H", "length_ang": 1.49, "bond_order": 0.88, "charge": -0.2, "angle_from_the_leaving_atom": 120}, {"atoms": "Si2–H11", "group": "H", "length_ang": 1.523, "bond_order": 0.81, "charge": -0.26, "angle_from_the_leaving_atom": 91}], "other_changing_bonds": [{"atoms": "O4–H14", "length_ang": 1.322, "bond_order": 0.33}, {"atoms": "O8–H14", "length_ang": 1.123, "bond_order": 0.51}], "other_imaginary_modes_counted_as_real_per_cm": ["62i"]}, {"point": "intermediate 1", "what": "an adduct", "molecules": "SbSiH₆O₃⁻ + H₃O⁺ + 2 H₂O", "free_energy_at_25_C_kJ_per_mol": {"ωB97M-V": 76.2, "PBE0-D3(BJ)": 69.4, "r²SCAN-D4": 57.4, "LC-ωPBE-D3(BJ)": 77.4, "CCSD(T)": 82.7, "ωB97M-V in C-PCM": 79.9}, "energy_without_thermal_terms_by_ωB97M-V_kJ_per_mol": 18.4, "centre": "Si2", "centre's_charge": 0.92, "centre's_neighbours": [{"atoms": "Si2–Sb3", "group": "SbH₂, which leaves", "length_ang": 2.639, "bond_order": 0.88, "charge": 0.08}, {"atoms": "Si2–O1", "group": "OH", "length_ang": 1.725, "bond_order": 0.64, "charge": -0.88, "hydrogen_bonds_accepted": 1, "angle_from_the_leaving_atom": 122}, {"atoms": "Si2–O4", "group": "O(O)", "length_ang": 1.897, "bond_order": 0.4, "charge": -0.52, "hydrogen_bonds_accepted": 1, "angle_from_the_leaving_atom": 84}, {"atoms": "Si2–H10", "group": "H", "length_ang": 1.535, "bond_order": 0.79, "charge": -0.27, "angle_from_the_leaving_atom": 90}, {"atoms": "Si2–H11", "group": "H", "length_ang": 1.493, "bond_order": 0.86, "charge": -0.21, "angle_from_the_leaving_atom": 121}]}, {"point": "saddle 2", "what": "Between the two ends of its descents, Si2–Sb3 breaks.", "unstable_mode_per_cm": "48i", "that_mode_mostly_changes": ["Si2–Sb3"], "free_energy_at_25_C_kJ_per_mol": {"ωB97M-V": 77.0, "PBE0-D3(BJ)": 79.5, "r²SCAN-D4": 72.5, "LC-ωPBE-D3(BJ)": 86.6, "CCSD(T)": 85.1, "ωB97M-V in C-PCM": 72.8}, "energy_without_thermal_terms_by_ωB97M-V_kJ_per_mol": 27.3, "centre": "Si2", "centre's_charge": 1.3, "centre's_neighbours": [{"atoms": "Si2–Sb3", "group": "SbH₂, which leaves", "length_ang": 3.536, "bond_order": 0.2, "charge": -0.54}, {"atoms": "Si2–O1", "group": "OH", "length_ang": 1.671, "bond_order": 0.69, "charge": -0.87, "hydrogen_bonds_accepted": 1, "angle_from_the_leaving_atom": 77}, {"atoms": "Si2–O4", "group": "O(O)", "length_ang": 1.708, "bond_order": 0.64, "charge": -0.55, "hydrogen_bonds_accepted": 0, "angle_from_the_leaving_atom": 174}, {"atoms": "Si2–H10", "group": "H", "length_ang": 1.471, "bond_order": 0.88, "charge": -0.18, "angle_from_the_leaving_atom": 77}, {"atoms": "Si2–H11", "group": "H", "length_ang": 1.47, "bond_order": 0.88, "charge": -0.18, "angle_from_the_leaving_atom": 79}]}, {"point": "intermediate 2", "what": "an intermediate with the bond broken and a new group on the centre", "molecules": "SiH₄O₃ + SbH₂⁻ + H₃O⁺ + 2 H₂O", "free_energy_at_25_C_kJ_per_mol": {"ωB97M-V": 64.2, "PBE0-D3(BJ)": 63.1, "r²SCAN-D4": 52.7, "LC-ωPBE-D3(BJ)": 75.1, "CCSD(T)": 74.4, "ωB97M-V in C-PCM": 66.3}, "energy_without_thermal_terms_by_ωB97M-V_kJ_per_mol": 10.4, "centre": "Si2", "centre's_charge": 1.37, "centre's_neighbours": [{"atoms": "Si2–Sb3", "group": "SbH₂, which leaves", "length_ang": 4.909, "bond_order": 0, "charge": -0.48}, {"atoms": "Si2–O1", "group": "OH", "length_ang": 1.648, "bond_order": 0.77, "charge": -0.88, "hydrogen_bonds_accepted": 1, "angle_from_the_leaving_atom": 57}, {"atoms": "Si2–O4", "group": "O(O)", "length_ang": 1.693, "bond_order": 0.67, "charge": -0.53, "hydrogen_bonds_accepted": 1, "angle_from_the_leaving_atom": 61}, {"atoms": "Si2–H10", "group": "H", "length_ang": 1.471, "bond_order": 0.9, "charge": -0.17, "angle_from_the_leaving_atom": 142}, {"atoms": "Si2–H11", "group": "H", "length_ang": 1.472, "bond_order": 0.9, "charge": -0.17, "angle_from_the_leaving_atom": 101}], "imaginary_modes_counted_as_real_per_cm": ["11i"]}, {"point": "saddle 3", "what": "Between the two ends of its descents, Sb3–O5 forms, O4–O5 breaks and H17 moves from O6 to O4.", "unstable_mode_per_cm": "466i", "that_mode_mostly_changes": ["O4–O5", "Sb3–O5"], "free_energy_at_25_C_kJ_per_mol": {"ωB97M-V": 85.5, "PBE0-D3(BJ)": 77.5, "r²SCAN-D4": 47.4, "LC-ωPBE-D3(BJ)": 107.4, "CCSD(T)": 88.0, "ωB97M-V in C-PCM": 88.8}, "energy_without_thermal_terms_by_ωB97M-V_kJ_per_mol": 35.2, "centre": "Si2", "centre's_charge": 1.38, "centre's_neighbours": [{"atoms": "Si2–Sb3", "group": "SbH₂, which leaves", "length_ang": 5.225, "bond_order": 0, "charge": -0.43}, {"atoms": "Si2–O1", "group": "OH", "length_ang": 1.655, "bond_order": 0.76, "charge": -0.88, "hydrogen_bonds_accepted": 1, "angle_from_the_leaving_atom": 64}, {"atoms": "Si2–O4", "group": "O(O)", "length_ang": 1.674, "bond_order": 0.68, "charge": -0.57, "hydrogen_bonds_accepted": 1, "angle_from_the_leaving_atom": 58}, {"atoms": "Si2–H10", "group": "H", "length_ang": 1.475, "bond_order": 0.89, "charge": -0.17, "angle_from_the_leaving_atom": 149}, {"atoms": "Si2–H11", "group": "H", "length_ang": 1.474, "bond_order": 0.89, "charge": -0.18, "angle_from_the_leaving_atom": 96}], "other_changing_bonds": [{"atoms": "Sb3–O5", "length_ang": 3.206, "bond_order": 0.13}, {"atoms": "O4–O5", "length_ang": 1.586, "bond_order": 0.9}]}, {"point": "the products' complex", "molecules": "SbSiH₅O₂ + 4 H₂O", "free_energy_at_25_C_kJ_per_mol": {"ωB97M-V": -408.1, "PBE0-D3(BJ)": -390.6, "r²SCAN-D4": -403.6, "LC-ωPBE-D3(BJ)": -401.8, "CCSD(T)": -411.7, "ωB97M-V in C-PCM": -399.6}, "energy_without_thermal_terms_by_ωB97M-V_kJ_per_mol": -466.7, "centre": "Si2", "centre's_charge": 1.35, "centre's_neighbours": [{"atoms": "Si2–Sb3", "group": "SbH₂(O), which leaves", "length_ang": 3.374, "bond_order": 0, "charge": 0.85}, {"atoms": "Si2–O1", "group": "OH", "length_ang": 1.653, "bond_order": 0.75, "charge": -0.91, "hydrogen_bonds_accepted": 1}, {"atoms": "Si2–O4", "group": "O(Sb)", "length_ang": 1.638, "bond_order": 0.79, "charge": -1.0, "hydrogen_bonds_accepted": 1}, {"atoms": "Si2–H10", "group": "H", "length_ang": 1.479, "bond_order": 0.88, "charge": -0.2}, {"atoms": "Si2–H11", "group": "H", "length_ang": 1.484, "bond_order": 0.86, "charge": -0.21}]}], "barrier": {"at_25_C_kJ_per_mol": {"ωB97M-V": 85.5, "PBE0-D3(BJ)": 79.5, "r²SCAN-D4": 72.5, "LC-ωPBE-D3(BJ)": 107.4, "CCSD(T)": 88.0, "ωB97M-V in C-PCM": 88.8}, "range_over_the_methods_kJ_per_mol": 34.9, "that_range_as_percent_of_ωB97M-V's_barrier": 41, "by_ωB97M-V_it_runs": "from the separate reactants to saddle 3", "its_parts_by_ωB97M-V_kJ_per_mol": {"energy_in_a_vacuum": 2.8, "the_continuum": 32.4, "zero_point_energy": -1.2, "thermal_enthalpy": -1.7, "minus_T_times_entropy": 53.3}, "the_same_rise_by_the_structures'_B3LYP-D4_kJ_per_mol": 77.3}, "rates": [{"celsius": 25, "barrier_by_ωB97M-V_kJ_per_mol": 85.5, "log10_of_the_rate_per_second_with_1_mol_per_L_of_etchant": {"ωB97M-V": -2.2, "PBE0-D3(BJ)": -1.1, "r²SCAN-D4": 0.1, "LC-ωPBE-D3(BJ)": -6.0, "CCSD(T)": -2.6, "ωB97M-V in C-PCM": -2.8}, "log10_of_the_dilute_rate_constant_from_the_separate_reactants_by_ωB97M-V_L_per_mol_s": -2.2}, {"celsius": 80, "barrier_by_ωB97M-V_kJ_per_mol": 96.0, "log10_of_the_rate_per_second_with_1_mol_per_L_of_etchant": {"ωB97M-V": -1.3, "PBE0-D3(BJ)": -0.3, "r²SCAN-D4": 0.7, "LC-ωPBE-D3(BJ)": -4.6, "CCSD(T)": -1.7, "ωB97M-V in C-PCM": -1.8}}], "another_path": {"mechanism": "oxidation in one step", "points": ["the reactants' complex", {"point": "saddle 4", "what": "Between the two ends of its descents, Si2–O4 forms, Sb3–O4 forms, Si2–Sb3 breaks, O4–O5 breaks, H9 moves from O1 to O5 and H14 moves from O4 to O8.", "unstable_mode_per_cm": "391i", "that_mode_mostly_changes": ["O4–O5", "Sb3–O4"], "free_energy_at_25_C_kJ_per_mol": {"ωB97M-V": 99.8, "PBE0-D3(BJ)": 82.6, "r²SCAN-D4": 53.1, "LC-ωPBE-D3(BJ)": 112.5, "CCSD(T)": 98.3, "ωB97M-V in C-PCM": 103.0}, "energy_without_thermal_terms_by_ωB97M-V_kJ_per_mol": 46.7, "centre": "Si2", "centre's_charge": 1.03, "centre's_neighbours": [{"atoms": "Si2–Sb3", "group": "SbH₂, which leaves", "length_ang": 2.766, "bond_order": 0.69, "charge": 0.01}, {"atoms": "Si2–O1", "group": "OH", "length_ang": 1.713, "bond_order": 0.65, "charge": -0.89, "hydrogen_bonds_accepted": 1, "angle_from_the_leaving_atom": 141}, {"atoms": "Si2–O4", "group": "O(O)", "length_ang": 1.786, "bond_order": 0.52, "charge": -0.55, "hydrogen_bonds_accepted": 1, "angle_from_the_leaving_atom": 76}, {"atoms": "Si2–H10", "group": "H", "length_ang": 1.488, "bond_order": 0.88, "charge": -0.21, "angle_from_the_leaving_atom": 109}, {"atoms": "Si2–H11", "group": "H", "length_ang": 1.513, "bond_order": 0.81, "charge": -0.24, "angle_from_the_leaving_atom": 83}], "other_changing_bonds": [{"atoms": "Sb3–O4", "length_ang": 2.906, "bond_order": 0.12}, {"atoms": "O4–O5", "length_ang": 1.594, "bond_order": 0.86}, {"atoms": "O4–H14", "length_ang": 1.519, "bond_order": 0.18}, {"atoms": "O8–H14", "length_ang": 1.033, "bond_order": 0.64}]}, "the products' complex"], "barrier_at_25_C_kJ_per_mol": {"ωB97M-V": 99.8, "PBE0-D3(BJ)": 82.6, "r²SCAN-D4": 53.1, "LC-ωPBE-D3(BJ)": 112.5, "CCSD(T)": 98.3, "ωB97M-V in C-PCM": 103.0}}, "net_reaction": {"about": "That bond's reaction with the neutral reagent, between separate molecules in the continuum with no explicit water, each at 1 mol/L but for water, which is pure. The path's own products may differ from these, as by taking up water. Against eight measured equilibria, ωB97M-V's net reactions are 28 kJ/mol (109%) too favourable for the four in which HF replaces a borate's OH, and 6 (47%) off on average for the rest.", "smiles": "OO + O[SiH2][SbH2] >> O + O[SiH2][O][SbH2]", "free_energy_at_25_C_kJ_per_mol": {"ωB97M-V": -424.4, "PBE0-D3(BJ)": -401.0, "r²SCAN-D4": -414.3, "LC-ωPBE-D3(BJ)": -417.1, "CCSD(T)": -432.7, "ωB97M-V in C-PCM": -415.2}, "energy_without_thermal_terms_by_ωB97M-V_kJ_per_mol": -439.3}, "other_saddles_or_held_points": {"about": "These are the structures' own B3LYP-D4 energies, with no thermal terms, above the reactants' complex. None is on the paths above.", "list": [{"between": ["the products' complex", "intermediate 1"], "is_a_saddle": true, "energy_kJ_per_mol": 66.1, "changing_bonds_ang": ["Si–Sb 2.74", "Sb–O 2.88", "O–O 1.62", "O–H 1.03", "O–H 1.55"]}, {"between": ["the products' complex", "a side reaction's product"], "is_a_saddle": true, "energy_kJ_per_mol": 67.6, "changing_bonds_ang": ["O–Si 1.90", "Si–Sb 2.76", "Sb–O 2.85", "O–O 1.63"]}, {"between": ["intermediate 1", "an adduct"], "is_a_saddle": true, "energy_kJ_per_mol": 75.6, "changing_bonds_ang": ["O–H 1.19", "O–H 1.22", "O–H 1.02", "O–H 1.57"]}]}, "starts_in_the_search": 6700, "series": ["SiH₂(OH) bound to a dopant, in which what changes is the group that leaves", "SiH₂(OH)–SbH₂ with each etchant"], "structures_ang": {"the separate cluster": ["O -0.702 0.194 1.533", "Si -0.836 0.371 -0.122", "Sb 1.322 -0.188 -1.454", "H -0.374 -0.653 1.872", "H -1.944 -0.478 -0.640", "H -1.207 1.795 -0.306", "H 2.279 0.631 -0.284", "H 1.463 -1.673 -0.599"], "the reactants' complex": ["O -1.727 0.442 -0.516", "Si -1.315 2.048 -0.323", "Sb 0.755 2.223 1.241", "O 0.836 -0.268 -2.477", "O -0.236 -1.154 -2.092", "O 0.593 -2.491 0.217", "O -1.308 -1.084 1.627", "O 2.584 -0.667 -0.434", "H -1.651 -0.128 0.305", "H -2.482 2.807 0.202", "H -0.999 2.561 -1.679", "H 0.501 3.911 1.438", "H -0.223 1.863 2.608", "H 1.500 -0.385 -1.741", "H -0.597 -1.654 1.248", "H 0.652 -3.459 0.202", "H 0.273 -2.222 -0.675", "H -0.842 -0.549 -1.580", "H -0.861 -0.520 2.278", "H 2.504 0.096 0.163", "H 2.044 -1.372 -0.012"], "saddle 1": ["O 2.000 -0.151 1.371", "Si 1.560 -1.312 0.202", "Sb -0.945 -2.030 -0.197", "O 1.045 0.248 -0.991", "O 2.098 1.266 -1.052", "O -0.304 1.036 2.428", "O -3.165 0.967 -0.903", "O -0.749 1.642 -0.094", "H 2.243 0.702 0.972", "H 2.603 -1.620 -0.815", "H 1.780 -2.472 1.164", "H -0.392 -3.607 -0.611", "H -1.085 -1.591 -1.853", "H 0.040 0.983 -0.546", "H -1.660 1.359 -0.414", "H -0.921 0.370 2.771", "H 0.524 0.539 2.227", "H 2.609 0.986 -1.832", "H -3.260 0.000 -0.899", "H -3.323 1.227 -1.825", "H -0.697 1.459 0.898"], "intermediate 1": ["O -2.229 -0.299 0.399", "Si -1.651 1.026 -0.543", "Sb 0.621 2.256 -0.007", "O -0.542 -0.262 -1.386", "O -1.290 -1.428 -1.875", "O -0.425 -1.667 1.927", "O 3.401 -0.216 0.492", "O 1.188 -1.483 -0.066", "H -2.985 -0.065 0.957", "H -2.417 2.061 0.293", "H -2.362 1.250 -1.837", "H 1.436 1.974 -1.495", "H -0.046 3.730 -0.593", "H 0.525 -0.907 -0.660", "H 3.223 0.723 0.671", "H -0.185 -1.118 2.691", "H -1.134 -1.162 1.453", "H -1.841 -1.641 -1.094", "H 4.013 -0.212 -0.262", "H 2.031 -0.956 0.130", "H 0.669 -1.604 0.806"], "saddle 2": ["O 0.246 -0.176 -1.084", "Si -1.390 0.071 -0.854", "Sb -0.821 1.583 -4.000", "O -1.601 -0.497 0.742", "O -1.329 -1.925 0.804", "O 1.823 2.128 2.065", "O 0.951 -1.908 2.365", "O 1.983 -0.141 0.854", "H 0.519 0.179 -1.957", "H -1.811 1.463 -0.627", "H -2.239 -0.766 -1.713", "H -1.233 0.167 -4.907", "H -2.496 1.879 -3.683", "H 1.413 -2.761 2.334", "H -2.169 -2.274 1.156", "H 1.623 -0.867 1.499", "H 0.901 2.423 2.144", "H 0.097 -2.053 1.894", "H 2.272 2.838 1.579", "H 1.915 0.765 1.322", "H 1.345 -0.128 0.067"], "intermediate 2": ["O -1.600 2.044 0.348", "Si -2.208 1.423 -1.053", "Sb 2.566 1.254 0.079", "O -1.298 0.086 -1.553", "O -0.018 0.550 -2.087", "O -0.676 -1.796 0.252", "O -0.541 -0.010 2.062", "O 1.720 -2.478 -0.270", "H -0.834 2.642 0.314", "H -3.506 0.815 -0.724", "H -2.210 2.423 -2.133", "H 3.436 -0.243 -0.043", "H 2.095 0.838 1.696", "H 0.403 0.244 2.008", "H 0.611 0.607 -1.285", "H -0.625 -1.124 1.045", "H -0.949 -1.226 -0.521", "H -0.998 0.739 1.622", "H 2.218 -1.633 -0.225", "H 2.120 -3.045 0.410", "H 0.293 -2.110 0.059"], "saddle 3": ["O -1.832 1.967 0.354", "Si -2.261 1.361 -1.126", "Sb 2.840 1.227 0.001", "O -1.303 0.050 -1.534", "O 0.154 0.665 -1.656", "O -0.696 -1.768 0.284", "O -0.424 0.099 1.990", "O 1.660 -2.517 -0.343", "H -1.213 2.715 0.386", "H -3.606 0.773 -0.982", "H -2.155 2.410 -2.156", "H 3.474 -0.386 -0.063", "H 2.263 0.930 1.610", "H 0.500 0.390 1.851", "H 0.625 0.530 -0.777", "H -0.578 -1.071 1.046", "H -1.001 -1.207 -0.491", "H -0.961 0.798 1.553", "H 2.214 -1.711 -0.274", "H 2.052 -3.148 0.282", "H 0.249 -2.108 0.046"], "the products' complex": ["O -1.750 -0.207 0.294", "Si -1.354 1.299 0.850", "Sb 1.378 2.530 -0.701", "O 0.256 1.573 0.739", "O -0.743 -0.789 -2.104", "O 1.849 -1.252 -1.405", "O -0.579 -2.298 1.706", "O 1.715 -0.756 1.281", "H -1.433 -0.436 -0.629", "H -1.760 1.305 2.272", "H -2.083 2.333 0.073", "H 0.293 2.107 -1.974", "H 0.550 4.026 -0.481", "H 1.257 0.109 1.181", "H -0.938 -2.329 2.606", "H 2.112 -2.174 -1.544", "H 0.211 -0.968 -1.892", "H -0.729 0.021 -2.637", "H -1.105 -1.603 1.246", "H 0.990 -1.370 1.541", "H 1.862 -1.122 -0.421"], "saddle 4": ["O 1.805 -0.422 0.895", "Si 0.886 -1.399 -0.170", "Sb -1.697 -1.724 -1.106", "O 0.692 -0.091 -1.369", "O 1.967 0.854 -1.514", "O -1.873 1.254 1.302", "O 0.240 0.704 2.813", "O -0.901 1.840 -0.877", "H 2.262 0.293 0.415", "H 1.783 -2.311 -0.929", "H 0.387 -2.243 0.983", "H -1.306 -3.402 -1.183", "H -1.520 -1.571 -2.814", "H -0.278 1.051 -1.114", "H -1.600 1.874 -1.553", "H -2.339 0.409 1.183", "H -1.097 1.052 1.909", "H 2.404 0.418 -2.267", "H 0.668 1.506 3.150", "H 0.881 0.317 2.161", "H -1.362 1.592 0.085"]}, "run_times": ["search by a learned potential (OrbMol-v2) plus a model of solvation, 4 runs (13 to 21 atoms): 121 to 1,021 s each on 16 vCPUs (AMD EPYC).", "convergence of saddles, with the descents to their ends, by B3LYP-D4 in C-PCM water, in PySCF, 7 runs (21 atoms): 397 to 935 s each on 8 vCPUs (AMD EPYC, Intel Xeon).", "relaxation of the lowest candidates by B3LYP-D4 in C-PCM water, in PySCF, 4 runs (21 atoms): 252 to 412 s each on 8 vCPUs (AMD EPYC).", "vibrations by B3LYP-D4 in C-PCM water, in PySCF, 8 runs (21 atoms): 296 to 484 s each on 16 vCPUs (AMD EPYC, Intel Xeon).", "def2-TZVPD single points in PySCF, in four functionals in SMD water, and in ωB97M-V also in C-PCM and a vacuum, 15 runs (3 to 21 atoms): 18 to 595 s each on 4 vCPUs (AMD EPYC, Intel Xeon).", "relaxed scan of a bond by B3LYP-D4 in C-PCM water, in PySCF (21 atoms): 1,092 s on 8 vCPUs (AMD EPYC).", "search by a learned potential (OrbMol-v2) plus a model of solvation, 4 runs (3 to 9 atoms): 10 to 190 s each on 4 vCPUs (AMD EPYC).", "relaxation of the lowest candidates by B3LYP-D4 in C-PCM water, in PySCF, 5 runs (3 to 13 atoms): 17 to 130 s each on 4 vCPUs (AMD EPYC).", "vibrations by B3LYP-D4 in C-PCM water, in PySCF, 5 runs (3 to 13 atoms): 7 to 184 s each on 4 vCPUs (AMD EPYC, Intel Xeon)."]}